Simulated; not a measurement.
{"formula": "CdAl4As4S", "space_group": "R3m", "property": "surface energy and band edges", "of": {"face": "(0 1 -1 2)", "terminations": ["As, with Cd at 0.36 Å, As at 0.70 Å, Al at 1.04 Å and As at 1.39 Å beneath it as cut", "Al, with S at 0.31 Å beneath it as cut"]}, "method": {"name": "r²SCAN on a slab", "program": "dft"}, "notes": ["The cut breaks 5.9 Al–As (2.46 Å) and 3.0 Cd–S (2.57 Å) bonds per nm², for the two new faces together.", "The slab's two sides differ, so its energy and stress are their means, and any pair of numbers is in the order of the terminations.", "The slab is bare and stoichiometric. A learned potential (PET-OMat) chose its cut.", "The remaining notes are on the crystal's structure and ground state.", "The gap in r²SCAN is typically 20 to 30% too narrow, by our tests."], "caution": "Some of these results are doubtful; see the notes after them.", "structure": {"cell": {"a": 4.029, "c": 49.662}, "sites": [["Cd", "3a", 0, 0, 0], ["Al", "3a", 0, 0, 0.1995], ["Al", "3a", 0, 0, 0.4012], ["Al", "3a", 0, 0, 0.5988], ["Al", "3a", 0, 0, 0.8002], ["As", "3a", 0, 0, 0.1498], ["As", "3a", 0, 0, 0.549], ["As", "3a", 0, 0, 0.7505], ["As", "3a", 0, 0, 0.948], ["S", "3a", 0, 0, 0.3555]], "relaxed_in": "r²SCAN", "starting_structure": "a calculated one, made by putting other elements into a structure from the Materials Project or the Crystallography Open Database and relaxing it with the learned potential PET-OMat", "slab": {"atoms": 50, "thickness_A": 17.3, "surface_cell": {"a": 4.03, "b": 16.72, "gamma": 90.0}}}, "values": {"mean_surface_energy_J_per_m2": null, "ionisation_energy_eV": null, "electron_affinity_eV": null}, "ground_state": {"method": "r²SCAN", "program": "dft", "energy_above_hull_meV_per_atom": 0, "magnetic_order": "none"}, "notes_on_the_results": {"notes": ["As cut, the slab has an electric field inside, from a polar cut or from charge that passes between its sides, and it wasn't relaxed. Another termination of this face needn't have one. Such a field tilts a slab's levels, and makes its energy depend on its thickness. So its figures are unreliable, and none is given as a value."], "on_the_method": {"known_error": "None applies, since it gives no value."}}, "run_times": {"this_property": ["The learned potential PET-OMat, first guess at the structure, which DFT may not use (10 atoms): 8 s on 4 vCPUs (Intel Xeon).", "The learned potential PET-OMat, screening and relaxations of candidate slabs, 5 runs (at most 128 atoms): from 49 s (1 face) to 3.8 min (14 faces) on 16 vCPUs, summing to 8.0 min.", "r²SCAN relaxation in a fixed cell (60 atoms, 3 k-points, cell with vacuum, 6 steps): 80 s on 4 vCPUs (Intel Xeon 6975P-C).", "r²SCAN relaxation in a fixed cell (90 atoms, 3 k-points, cell with vacuum, 5 steps): 70 s on 16 vCPUs (AMD EPYC).", "r²SCAN single point, 8 runs: from 14 s (10 atoms, 72 k-points) to 1.7 min (60 atoms, 6 k-points, cell with vacuum) on 4 vCPUs, summing to 4.7 min.", "r²SCAN single point, 18 runs: from 24 s (40 atoms, 15 k-points, cell with vacuum) to 5.8 min (100 atoms, 28 k-points, cell with vacuum) on 16 vCPUs (AMD EPYC), summing to 34 min.", "r²SCAN single point with band energies (90 atoms, 6 k-points, bands at 17 k-points, cell with vacuum): 3.2 min on 16 vCPUs (AMD EPYC).", "r²SCAN single point with band energies, 2 runs (10 atoms, bands at 1 k-point): 8 s (25 k-points) and 10 s (49 k-points) on 4 vCPUs (AMD EPYC).", "HSE06 single point with band energies (10 atoms, 49 k-points, bands at 1 k-point): 74 s on 16 vCPUs (Intel Xeon).", "HSE06 single point (60 atoms, 2 k-points, cell with vacuum): 18 min on 16 vCPUs (AMD EPYC).", "Together these used 18 vCPU-hours.", "These runs were for 8 cuts of its faces together."]}}